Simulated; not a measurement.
{"material": "Pt(111) on IrO₂(100) (rutile structure)", "family": "metal films on metallic oxides", "design": {"metal": "Pt(111)", "substrate": "IrO2(100)"}, "interface": "Pt(111) on IrO₂(100) (rutile structure)", "metal_structure": "fcc", "model": "A clean film on a clean face, at 0 K. It is strained to a common cell with at least six of its atoms to a layer, and never to a smaller one or a multiple of that, even where the two lattices match, so it usually meets the face at many different sites. The work of adhesion is the work to part them, or twice the metal's surface energy if that is less. The contact angle follows from it by the Young–Dupré equation.", "method": "r²SCAN+rVV10 with PAW at 450 eV, in the DFT code. The learned potential PET-MAD searched for the face's reconstruction and the film's placing, and DFT relaxed the lowest that it found, with the ceramic's lower half held and the film's outer layers rigid. There is no dipole correction. Each material's crystal and surface energy, and an insulator's band edges, were calculated once beforehand, and aren't among this design's timed runs.", "check_against_measurements": {"summary": "No measurement of wetting was found for these crystals, so the values are unchecked. On insulating oxides and halides, the same method's changes were 0.73 J/m² off, against 0.84 for predicting none.", "properties": {}}, "known_limit": "The work to part is the strained film's, while the metal's surface energy is the unstrained one. The contact angle, the cap on the work of adhesion and any interface energy therefore mix the two, and may be biased where the strain changes the film's area by over 5%, as it does in this cell. The size of that bias wasn't calculated. There is no Hubbard U, and no spin unless the metal is a magnet, so the oxide's metal ions at the cut face may be poorly described.", "work_of_adhesion_J_per_m2": 2.26, "work_to_part_J_per_m2": 2.26, "work_to_part_before_sides_relax_J_per_m2": 3.17, "work_to_part_by_PET_MAD_J_per_m2": 1.37, "given_back_as_sides_relax_J_per_m2": {"film": 0.32, "ceramic": 0.59}, "contact_angle_degrees": 86, "metal_surface_energy_J_per_m2": 2.1, "ceramic_surface_energy_mean_of_both_faces_J_per_m2": 2.69, "first_layer_above_highest_ceramic_atom_angstrom": 1.86, "first_layer_to_nearest_ceramic_atom": {"Pt–O": {"least_angstrom": 2.03, "mean_angstrom": 2.56, "film_atoms": 14, "film_atoms_near_the_least": 6, "near_means_within_angstrom": 0.35}, "Pt–Ir": {"least_angstrom": 2.59, "mean_angstrom": 2.91, "film_atoms": 14, "film_atoms_near_the_least": 8, "near_means_within_angstrom": 0.35}}, "in_the_top_angstrom_of_a_cell_of_the_bare_face": "1 O and 1 Ir", "area_angstrom2": 84.8, "film_principal_strains": [-0.0245, -0.0696], "angle_as_laid_between_film_shortest_in_plane_bond_and_face_shortest_repeat_degrees": 0.0, "k_mesh": [6, 2, 1], "crystals": ["IrO₂ is indexed in P42/mnm, with a = 4.473 Å, c = 3.159 Å, as DFT relaxed it. It started from the Crystallography Open Database's entry 2101854, which PET-MAD relaxed first."], "structure_relaxed_by_PET_MAD": {"cell_angstrom": [[-4.473, 0.0, 0.0], [0.0, -18.955, 0.0], [0.0, 0.0, 28.507]], "elements": ["O", "O", "O", "O", "O", "O", "Ir", "Ir", "Ir", "Ir", "Ir", "Ir", "O", "O", "O", "O", "O", "O", "O", "O", "O", "O", "O", "O", "Ir", "Ir", "Ir", "Ir", "Ir", "Ir", "O", "O", "O", "O", "O", "O", "O", "O", "O", "O", "O", "O", "Ir", "Ir", "Ir", "Ir", "Ir", "Ir", "O", "O", "O", "O", "O", "O", "O", "O", "O", "O", "O", "O", "Ir", "Ir", "Ir", "Ir", "Ir", "Ir", "O", "O", "O", "O", "O", "O", "Pt", "Pt", "Pt", "Pt", "Pt", "Pt", "Pt", "Pt", "Pt", "Pt", "Pt", "Pt", "Pt", "Pt", "Pt", "Pt", "Pt", "Pt", "Pt", "Pt", "Pt", "Pt", "Pt", "Pt", "Pt", "Pt", "Pt", "Pt", "Pt", "Pt", "Pt", "Pt", "Pt", "Pt", "Pt", "Pt", "Pt", "Pt", "Pt", "Pt", "Pt", "Pt", "Pt", "Pt", "Pt", "Pt", "Pt", "Pt", "Pt", "Pt", "Pt", "Pt", "Pt", "Pt", "Pt", "Pt"], "positions_angstrom": [[-2.95, -15.798, 5.5], [-2.95, -12.639, 5.5], [-2.95, -9.48, 5.5], [-2.95, -6.321, 5.5], [-2.95, -3.162, 5.5], [-2.95, -0.003, 5.5], [-2.269, -14.219, 6.424], [-2.269, -11.06, 6.424], [-2.269, -7.901, 6.424], [-2.269, -4.742, 6.424], [-2.269, -1.583, 6.424], [-2.269, -17.378, 6.424], [-1.324, -15.798, 7.242], [-1.324, -12.639, 7.242], [-1.324, -9.48, 7.242], [-1.324, -6.321, 7.242], [-1.324, -3.162, 7.242], [-1.324, -0.002, 7.242], [-3.548, -14.217, 7.863], [-3.548, -11.058, 7.863], [-3.548, -7.899, 7.863], [-3.548, -4.739, 7.863], [-3.548, -1.58, 7.863], [-3.548, -17.376, 7.863], [-4.473, -15.796, 8.658], [-4.473, -12.637, 8.658], [-4.473, -9.478, 8.658], [-4.473, -6.319, 8.658], [-4.473, -3.16, 8.658], [-4.473, -0.0, 8.658], [-0.856, -14.216, 9.526], [-0.856, -11.057, 9.526], [-0.856, -7.898, 9.526], [-0.856, -4.739, 9.526], [-0.856, -1.58, 9.526], [-0.856, -17.375, 9.526], [-3.14, -15.797, 10.136], [-3.133, -12.645, 10.11], [-3.126, -9.473, 10.078], [-3.129, -6.319, 10.074], [-3.127, -3.165, 10.079], [-3.134, 0.006, 10.11], [-2.232, -14.22, 10.986], [-2.221, -11.042, 10.92], [-2.218, -7.888, 10.907], [-2.219, -4.746, 10.907], [-2.223, -1.593, 10.923], [-2.235, -17.373, 10.988], [-1.304, -15.797, 11.807], [-1.286, -12.616, 11.695], [-1.266, -9.454, 11.639], [-1.261, -6.318, 11.637], [-1.268, -3.182, 11.644], [-1.29, -0.022, 11.698], [-3.537, -14.199, 12.509], [-3.501, -10.99, 12.391], [-3.484, -7.866, 12.384], [-3.485, -4.772, 12.384], [-3.505, -1.647, 12.398], [-3.546, -17.399, 12.51], [-0.051, -15.8, 13.386], [0.014, -12.538, 13.194], [0.03, -9.405, 13.152], [0.034, -6.32, 13.161], [0.029, -3.235, 13.157], [0.003, -0.1, 13.206], [-1.038, -14.01, 13.936], [-1.028, -10.916, 13.826], [-1.031, -7.851, 13.825], [-1.031, -4.79, 13.827], [-1.034, -1.728, 13.831], [-1.069, -17.571, 13.92], [-7.952, -11.897, 15.562], [-5.739, -10.532, 15.836], [-7.926, -14.514, 15.834], [-5.734, -13.214, 15.9], [-7.902, -17.091, 15.835], [-5.676, -15.794, 16.034], [-7.905, -19.713, 15.574], [-5.668, -18.382, 15.894], [-7.924, -22.449, 15.548], [-5.69, -21.064, 15.847], [-7.944, -25.276, 15.559], [-5.708, -23.854, 15.843], [-7.957, -28.107, 15.549], [-5.727, -26.694, 15.838], [-4.64, -11.159, 18.297], [-6.88, -9.824, 18.181], [-4.638, -13.864, 18.362], [-6.874, -12.513, 18.23], [-4.64, -16.622, 18.4], [-6.884, -15.244, 18.357], [-4.666, -19.344, 18.272], [-6.896, -17.996, 18.297], [-4.667, -22.037, 18.247], [-6.906, -20.701, 18.232], [-4.659, -24.732, 18.258], [-6.902, -23.393, 18.21], [-4.648, -27.426, 18.275], [-6.891, -26.087, 18.192], [-5.853, -10.683, 20.74], [-3.616, -9.329, 20.74], [-5.853, -13.39, 20.74], [-3.616, -12.037, 20.74], [-5.853, -16.098, 20.74], [-3.616, -14.744, 20.74], [-5.853, -18.806, 20.74], [-3.616, -17.452, 20.74], [-5.853, -21.514, 20.74], [-3.616, -20.16, 20.74], [-5.853, -24.222, 20.74], [-3.616, -22.868, 20.74], [-5.853, -26.93, 20.74], [-3.616, -25.576, 20.74], [-7.344, -10.683, 23.007], [-5.107, -9.329, 23.007], [-7.344, -13.39, 23.007], [-5.107, -12.037, 23.007], [-7.344, -16.098, 23.007], [-5.107, -14.744, 23.007], [-7.344, -18.806, 23.007], [-5.107, -17.452, 23.007], [-7.344, -21.514, 23.007], [-5.107, -20.16, 23.007], [-7.344, -24.222, 23.007], [-5.107, -22.868, 23.007], [-7.344, -26.93, 23.007], [-5.107, -25.576, 23.007]]}, "structure_relaxed_by_DFT": {"cell_angstrom": [[-4.473, 0.0, 0.0], [0.0, -18.955, 0.0], [0.0, 0.0, 28.507]], "elements": ["O", "O", "O", "O", "O", "O", "Ir", "Ir", "Ir", "Ir", "Ir", "Ir", "O", "O", "O", "O", "O", "O", "O", "O", "O", "O", "O", "O", "Ir", "Ir", "Ir", "Ir", "Ir", "Ir", "O", "O", "O", "O", "O", "O", "O", "O", "O", "O", "O", "O", "Ir", "Ir", "Ir", "Ir", "Ir", "Ir", "O", "O", "O", "O", "O", "O", "O", "O", "O", "O", "O", "O", "Ir", "Ir", "Ir", "Ir", "Ir", "Ir", "O", "O", "O", "O", "O", "O", "Pt", "Pt", "Pt", "Pt", "Pt", "Pt", "Pt", "Pt", "Pt", "Pt", "Pt", "Pt", "Pt", "Pt", "Pt", "Pt", "Pt", "Pt", "Pt", "Pt", "Pt", "Pt", "Pt", "Pt", "Pt", "Pt", "Pt", "Pt", "Pt", "Pt", "Pt", "Pt", "Pt", "Pt", "Pt", "Pt", "Pt", "Pt", "Pt", "Pt", "Pt", "Pt", "Pt", "Pt", "Pt", "Pt", "Pt", "Pt", "Pt", "Pt", "Pt", "Pt", "Pt", "Pt", "Pt", "Pt"], "positions_angstrom": [[-2.95, -15.798, 5.5], [-2.95, -12.639, 5.5], [-2.95, -9.48, 5.5], [-2.95, -6.321, 5.5], [-2.95, -3.162, 5.5], [-2.95, -0.003, 5.5], [-2.269, -14.219, 6.424], [-2.269, -11.06, 6.424], [-2.269, -7.901, 6.424], [-2.269, -4.742, 6.424], [-2.269, -1.583, 6.424], [-2.269, -17.378, 6.424], [-1.324, -15.798, 7.242], [-1.324, -12.639, 7.242], [-1.324, -9.48, 7.242], [-1.324, -6.321, 7.242], [-1.324, -3.162, 7.242], [-1.324, -0.002, 7.242], [-3.548, -14.217, 7.863], [-3.548, -11.058, 7.863], [-3.548, -7.899, 7.863], [-3.548, -4.739, 7.863], [-3.548, -1.58, 7.863], [-3.548, -17.376, 7.863], [-4.473, -15.796, 8.658], [-4.473, -12.637, 8.658], [-4.473, -9.478, 8.658], [-4.473, -6.319, 8.658], [-4.473, -3.16, 8.658], [-4.473, -0.0, 8.658], [-0.856, -14.216, 9.526], [-0.856, -11.057, 9.526], [-0.856, -7.898, 9.526], [-0.856, -4.739, 9.526], [-0.856, -1.58, 9.526], [-0.856, -17.375, 9.526], [-3.122, -15.801, 10.124], [-3.125, -12.646, 10.104], [-3.112, -9.475, 10.077], [-3.111, -6.319, 10.074], [-3.113, -3.166, 10.081], [-3.125, 0.002, 10.107], [-2.236, -14.225, 10.97], [-2.221, -11.052, 10.91], [-2.216, -7.894, 10.896], [-2.215, -4.748, 10.899], [-2.22, -1.591, 10.917], [-2.234, -17.376, 10.972], [-1.284, -15.799, 11.75], [-1.296, -12.624, 11.676], [-1.279, -9.462, 11.631], [-1.271, -6.321, 11.63], [-1.276, -3.182, 11.639], [-1.291, -0.022, 11.684], [-3.526, -14.217, 12.472], [-3.493, -11.004, 12.357], [-3.468, -7.876, 12.353], [-3.467, -4.773, 12.356], [-3.491, -1.641, 12.372], [-3.532, -17.392, 12.473], [-0.037, -15.808, 13.343], [0.027, -12.555, 13.145], [0.052, -9.42, 13.11], [0.06, -6.328, 13.12], [0.051, -3.232, 13.123], [0.019, -0.095, 13.169], [-1.063, -14.043, 13.842], [-1.042, -10.931, 13.746], [-1.03, -7.861, 13.749], [-1.027, -4.795, 13.756], [-1.043, -1.724, 13.764], [-1.086, -17.551, 13.834], [-7.958, -11.91, 15.534], [-5.727, -10.571, 15.752], [-7.936, -14.531, 15.761], [-5.735, -13.257, 15.797], [-7.902, -17.109, 15.746], [-5.683, -15.81, 15.99], [-7.898, -19.744, 15.554], [-5.664, -18.377, 15.805], [-7.913, -22.48, 15.532], [-5.666, -21.076, 15.776], [-7.937, -25.305, 15.532], [-5.684, -23.877, 15.773], [-7.957, -28.13, 15.525], [-5.708, -26.724, 15.765], [-4.614, -11.13, 18.209], [-6.868, -9.784, 18.09], [-4.611, -13.832, 18.258], [-6.855, -12.48, 18.128], [-4.616, -16.593, 18.306], [-6.861, -15.209, 18.287], [-4.652, -19.316, 18.183], [-6.882, -17.962, 18.206], [-4.663, -22.01, 18.173], [-6.91, -20.661, 18.144], [-4.653, -24.702, 18.183], [-6.908, -23.352, 18.119], [-4.631, -27.394, 18.199], [-6.89, -26.045, 18.103], [-5.849, -10.676, 20.633], [-3.612, -9.322, 20.633], [-5.849, -13.384, 20.633], [-3.612, -12.03, 20.633], [-5.849, -16.092, 20.633], [-3.612, -14.738, 20.633], [-5.849, -18.799, 20.633], [-3.612, -17.446, 20.633], [-5.849, -21.507, 20.633], [-3.612, -20.153, 20.633], [-5.849, -24.215, 20.633], [-3.612, -22.861, 20.633], [-5.849, -26.923, 20.633], [-3.612, -25.569, 20.633], [-7.34, -10.676, 22.9], [-5.103, -9.322, 22.9], [-7.34, -13.384, 22.9], [-5.103, -12.03, 22.9], [-7.34, -16.092, 22.9], [-5.103, -14.738, 22.9], [-7.34, -18.799, 22.9], [-5.103, -17.445, 22.9], [-7.34, -21.507, 22.9], [-5.103, -20.153, 22.9], [-7.34, -24.215, 22.9], [-5.103, -22.861, 22.9], [-7.34, -26.923, 22.9], [-5.103, -25.569, 22.9]]}, "notes_on_the_results": {"warnings": ["Relaxed from where they part, the two sides would give 2.38 J/m². The work to part is less, since a side lies lower when it's relaxed as it was first made."]}, "run_times": ["search of a film's placings with PET-MAD (128 atoms): 143 s on 16 vCPUs (AMD EPYC).", "r²SCAN+rVV10 relaxation of a slab, 5 runs (56 to 128 atoms): 89 to 462 s each on 16 vCPUs (AMD EPYC, Intel Xeon)."]}